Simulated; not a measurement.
{"formula": "Tl3PrY2Te6", "space_group": "C2/m", "property": "effective masses", "method": {"name": "r²SCAN+rVV10 without spin–orbit coupling or phonons, as the bare bands' conductivity masses, averaged over each edge's carriers at 300 K", "program": "Our DFT code and BoltzTraP2 26.3.1", "known_error": "We have no test with 4f electrons in the core, and in our tests against HSE06 with spin–orbit coupling, r²SCAN's mean masses were 8% off for the electrons of 12 semiconductors and 13% off for the holes of nine, which were mostly too light."}, "notes": ["A carrier's mass is the harmonic mean over directions.", "The distance to the next band is the least at one k-point, among the states within 0.1 eV of the edge.", "Spin–orbit coupling on its heavy atoms can change the masses markedly.", "Real 4f levels, which are left out, can lie within the gap, and then take the place of a band edge.", "Coordinates of k are in the reciprocal axes of the conventional cell.", "The remaining notes are on the crystal's structure and ground state.", "Pr is calculated as trivalent, with its 4f electrons held in the core, so their moment and levels are left out. Its PAW file is pslibrary's, regenerated with an added f projector that was set by agreement with VASP.", "Without spin–orbit coupling, a narrow gap in r²SCAN+rVV10 of a compound of Sb, Te, Hg or Tl can be too wide as well as too narrow.", "With spin–orbit coupling a gap in r²SCAN+rVV10 is usually too narrow, so it needn't be nearer the real one than the gap without.", "The ground state's values with spin–orbit coupling are our DFT code's without it, plus the changes that VASP finds in r²SCAN, since our DFT code can't add it with our PAW files that hold 4f electrons in the core."], "caution": "The crystal's structure or ground state is in some doubt; see the notes after the results.", "values": {"electron_mass_mₑ": 0.62, "electron_masses_by_direction_mₑ": {"along a": 0.42, "along b": 0.46, "normal to the ab plane": 4.2}, "electron_density_of_states_mass_mₑ": 2.4, "effective_density_of_conduction_states_at_300_K_per_cm3": 9.5e+19, "conduction_bottom_at": "zone-boundary point k = (0.5, 0.5, −0.5)", "distance_to_the_next_conduction_band_eV": 0.06, "hole_mass_mₑ": 0.22, "hole_masses_by_direction_mₑ": {"normal to the ab plane": 0.18, "along a": 0.26, "along b": 0.26}, "hole_density_of_states_mass_mₑ": 0.22, "effective_density_of_valence_states_at_300_K_per_cm3": 2.6e+18, "valence_top_at": "zone-boundary point k = (0, 0, 0.5)", "distance_to_the_next_valence_band_eV": 0.91}, "structure": {"cell": {"a": 7.734, "b": 13.391, "c": 8.481, "beta": 107.69}, "sites": [["Tl", "2a", 0, 0, 0], ["Tl", "4g", 0, 0.3367, 0], ["Pr", "2d", 0, 0.5, 0.5], ["Y", "4h", 0, 0.1672, 0.5], ["Te", "4i", 0.2295, 0, 0.7169], ["Te", "8j", 0.2446, 0.3288, 0.7199]], "relaxed_in": "r²SCAN+rVV10", "starting_structure": "a calculated one from the Alexandria database"}, "ground_state": {"method": "r²SCAN+rVV10", "program": "our DFT code", "energy_above_hull_meV_per_atom": 3, "magnetic_order_without_4f_moments": "none"}, "notes_on_the_results": {"notes": ["The remaining notes are on the crystal's structure and ground state.", "The ground state's band edges weren't searched for again with spin–orbit coupling, so its gap with that may be too wide."]}, "run_times": {"this_property": ["Our DFT code, r²SCAN+rVV10 single point with band energies, 6 runs (12 atoms, 63 k-points): from 11 s (bands at 46 k-points) to 61 s (bands at 320 k-points) on 16 vCPUs (Intel Xeon), summing to 4.1 min.", "BoltzTraP2, band interpolation and Boltzmann transport (12 atoms, 4 bands, 720 irreducible k-points): 28 s on 4 vCPUs (AMD EPYC).", "Together these used 67 vCPU-minutes."]}}